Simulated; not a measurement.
{"series": "Ions by the loss of X from Zr(OMe2)X4, in the gas", "what_changes": "the ligand X", "about": "These values are gathered from the members' own records, and the series may have further members that aren't given here. A pair of members is compared in the methods that have both. The methods disagree on it if two put it in opposite orders, each by more than any stated margin, and it's otherwise too close to tell if one is within that margin. Signs are counted likewise. A percentage is null where the mean size is within the margin. Agreement between methods doesn't show that they're right.", "quantities": [{"quantity": "the threshold at 0 K of dissociative attachment, with the electron on what is lost, in eV", "methods_and_checks": ["A threshold is the least energy that an electron has to bring for the parts at rest, with no barrier or resonance calculated, and a negative one means that the step gives out energy. Single points in PySCF, in a triple-zeta basis with diffuse functions (quadruple zeta for CCSD(T)), on ωB97X-D3(BJ) structures, with a shared spin–orbit shift and, unless the value is vertical, zero-point energy. A member may never have been made. Each ion has the lowest form that any start reached. Other isomers weren't searched for, and may lie lower. Thresholds of attachment aren't checked against measurements."], "members": [{"member": "e⁻ + ZrF4(OMe2) → ZrF3(OMe2) + F⁻ (X = F)", "ωB97M-V": 3.44, "PBE0-D3(BJ)": 3.39, "r²SCAN-D4": 3.47, "B2GP-PLYP-D3(BJ)": 3.43}, {"member": "e⁻ + ZrCl4(OMe2) → ZrCl3(OMe2) + Cl⁻ (X = Cl)", "ωB97M-V": 1.09, "PBE0-D3(BJ)": 1.15, "r²SCAN-D4": 1.2, "B2GP-PLYP-D3(BJ)": 1.27}, {"member": "e⁻ + Zr(OMe)4(OMe2) → Zr(OMe)3(OMe2) + OCH3⁻ (X = OMe, methoxo)", "ωB97M-V": 3.36, "PBE0-D3(BJ)": 3.24, "r²SCAN-D4": 3.22, "B2GP-PLYP-D3(BJ)": 3.43}], "agreement": {"margin": 0.05, "all methods": {"on_each_member's_sign": {"agree": 3, "disagree": 0}, "on_each_pair's_order": {"agree": 2, "disagree": 0, "too_close_to_tell": 1}}, "PBE0-D3(BJ) against ωB97M-V": {"on_each_member's_sign": {"agree": 3, "disagree": 0}, "on_each_pair's_order": {"agree": 3, "disagree": 0}, "mean_difference": -0.0367, "mean_absolute_difference_as_percent_of_the_mean_size": 2.9, "mean_absolute_difference_in_changes_between_members_as_percent_of_their_mean_size": 7.7}, "r²SCAN-D4 against ωB97M-V": {"on_each_member's_sign": {"agree": 3, "disagree": 0}, "on_each_pair's_order": {"agree": 3, "disagree": 0}, "mean_difference": 0.0, "mean_absolute_difference_as_percent_of_the_mean_size": 3.5, "mean_absolute_difference_in_changes_between_members_as_percent_of_their_mean_size": 10.6}, "B2GP-PLYP-D3(BJ) against ωB97M-V": {"on_each_member's_sign": {"agree": 3, "disagree": 0}, "on_each_pair's_order": {"agree": 2, "disagree": 0, "too_close_to_tell": 1}, "mean_difference": 0.08, "mean_absolute_difference_as_percent_of_the_mean_size": 3.3, "mean_absolute_difference_in_changes_between_members_as_percent_of_their_mean_size": 8.1}}}, {"quantity": "the threshold at 0 K of dissociative ionisation, in eV", "methods_and_checks": ["A threshold is the least energy that an electron has to bring for the parts at rest, with no barrier or resonance calculated, and a negative one means that the step gives out energy. Single points in PySCF, in a triple-zeta basis with diffuse functions (quadruple zeta for CCSD(T)), on ωB97X-D3(BJ) structures, with a shared spin–orbit shift and, unless the value is vertical, zero-point energy. A member may never have been made. Each ion has the lowest form that any start reached. Other isomers weren't searched for, and may lie lower. The check that follows covers only the members that are marked as within it. On 16 measured thresholds of dissociative ionisation (of halomethanes, three hydrides and three carbonyls), ωB97M-V is off by a mean of 0.25 eV (2.1%), which passes the limit of 3% that was set beforehand, as do its trends."], "members": [{"member": "e⁻ + ZrF4(OMe2) → ZrF3(OMe2)⁺ + F + 2 e⁻ (X = F)", "ωB97M-V": 12.51, "PBE0-D3(BJ)": 12.34, "r²SCAN-D4": 12.5, "B2GP-PLYP-D3(BJ)": 12.47}, {"member": "e⁻ + ZrCl4(OMe2) → ZrCl3(OMe2)⁺ + Cl + 2 e⁻ (X = Cl)", "ωB97M-V": 10.69, "PBE0-D3(BJ)": 10.61, "r²SCAN-D4": 10.67, "B2GP-PLYP-D3(BJ)": 10.64}, {"member": "e⁻ + Zr(OMe)4(OMe2) → Zr(OMe)3(OMe2)⁺ + OCH3 + 2 e⁻ (X = OMe, methoxo)", "ωB97M-V": 9.04, "PBE0-D3(BJ)": 8.85, "r²SCAN-D4": 8.89, "B2GP-PLYP-D3(BJ)": 9.02}], "agreement": {"margin": 0.05, "all methods": {"on_each_member's_sign": {"agree": 3, "disagree": 0}, "on_each_pair's_order": {"agree": 3, "disagree": 0}}, "PBE0-D3(BJ) against ωB97M-V": {"on_each_member's_sign": {"agree": 3, "disagree": 0}, "on_each_pair's_order": {"agree": 3, "disagree": 0}, "mean_difference": -0.147, "mean_absolute_difference_as_percent_of_the_mean_size": 1.4, "mean_absolute_difference_in_changes_between_members_as_percent_of_their_mean_size": 3.2}, "r²SCAN-D4 against ωB97M-V": {"on_each_member's_sign": {"agree": 3, "disagree": 0}, "on_each_pair's_order": {"agree": 3, "disagree": 0}, "mean_difference": -0.06, "mean_absolute_difference_as_percent_of_the_mean_size": 0.6, "mean_absolute_difference_in_changes_between_members_as_percent_of_their_mean_size": 4.0}, "B2GP-PLYP-D3(BJ) against ωB97M-V": {"on_each_member's_sign": {"agree": 3, "disagree": 0}, "on_each_pair's_order": {"agree": 3, "disagree": 0}, "mean_difference": -0.0367, "mean_absolute_difference_as_percent_of_the_mean_size": 0.3, "mean_absolute_difference_in_changes_between_members_as_percent_of_their_mean_size": 0.9}}}, {"quantity": "the threshold at 0 K of dissociative attachment, with the electron on what remains, in eV", "methods_and_checks": ["A threshold is the least energy that an electron has to bring for the parts at rest, with no barrier or resonance calculated, and a negative one means that the step gives out energy. Single points in PySCF, in a triple-zeta basis with diffuse functions (quadruple zeta for CCSD(T)), on ωB97X-D3(BJ) structures, with a shared spin–orbit shift and, unless the value is vertical, zero-point energy. A member may never have been made. Each ion has the lowest form that any start reached. Other isomers weren't searched for, and may lie lower. Thresholds of attachment aren't checked against measurements."], "members": [{"member": "e⁻ + ZrF4(OMe2) → ZrF3(OMe2)⁻ + F (X = F)", "ωB97M-V": 6.32, "PBE0-D3(BJ)": 6.26, "r²SCAN-D4": 6.42, "B2GP-PLYP-D3(BJ)": 6.31}, {"member": "e⁻ + ZrCl4(OMe2) → ZrCl3(OMe2)⁻ + Cl (X = Cl)", "note": "In ωB97M-V the form found of ZrCl3(OMe2)⁻ lies 0.76 eV above ZrCl3(OMe)⁻ and CH3, which were calculated separately, so it's at best metastable, and a loose complex of those would be lower. The methods disagree on the spin of ZrCl3(OMe2)⁻: the triplet is lower in PBE0-D3(BJ), by up to 0.03 eV. The relaxed ZrCl3(OMe2)⁻ is taken as the singlet in every method. In ωB97M-V, ZrCl3(OMe2)⁻ is a mixture of spins (⟨S²⟩ is 0.27, against 0.00 for a pure singlet), and no energy is corrected for that.", "ωB97M-V": 3.89, "PBE0-D3(BJ)": 3.99, "r²SCAN-D4": 4.03, "B2GP-PLYP-D3(BJ)": 4.09}, {"member": "e⁻ + Zr(OMe)4(OMe2) → Zr(OMe)3(OMe2)⁻ (as loosely held pieces) + OCH3 (X = OMe, methoxo)", "note": "Zr(OMe)3(OMe2)⁻ has 1 stretched or broken Zr–O bond (5.14 Å). Without the long bond, its pieces are C3H9O3Zr (Hirshfeld charge -0.94) and C2H6O (Hirshfeld charge -0.06). So this value isn't comparable with an intact ion's. In ωB97M-V the form found of Zr(OMe)3(OMe2)⁻ lies 0.33 eV above Zr(OMe)4⁻ and CH3, which were calculated separately, so it's at best metastable, and a loose complex of those would be lower.", "ωB97M-V": 4.81, "PBE0-D3(BJ)": 4.61, "r²SCAN-D4": 4.67, "B2GP-PLYP-D3(BJ)": 4.91}], "agreement": {"margin": 0.05, "all methods": {"on_each_member's_sign": {"agree": 3, "disagree": 0}, "on_each_pair's_order": {"agree": 3, "disagree": 0}}, "PBE0-D3(BJ) against ωB97M-V": {"on_each_member's_sign": {"agree": 3, "disagree": 0}, "on_each_pair's_order": {"agree": 3, "disagree": 0}, "mean_difference": -0.0533, "mean_absolute_difference_as_percent_of_the_mean_size": 2.4, "mean_absolute_difference_in_changes_between_members_as_percent_of_their_mean_size": 12.3}, "r²SCAN-D4 against ωB97M-V": {"on_each_member's_sign": {"agree": 3, "disagree": 0}, "on_each_pair's_order": {"agree": 3, "disagree": 0}, "mean_difference": 0.0333, "mean_absolute_difference_as_percent_of_the_mean_size": 2.5, "mean_absolute_difference_in_changes_between_members_as_percent_of_their_mean_size": 11.5}, "B2GP-PLYP-D3(BJ) against ωB97M-V": {"on_each_member's_sign": {"agree": 3, "disagree": 0}, "on_each_pair's_order": {"agree": 3, "disagree": 0}, "mean_difference": 0.0967, "mean_absolute_difference_as_percent_of_the_mean_size": 2.1, "mean_absolute_difference_in_changes_between_members_as_percent_of_their_mean_size": 8.6}}}]}